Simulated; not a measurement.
{"film": "amorphous Ga–Zn oxide (Ga:Zn = 2:1)", "defect": "an oxygen vacancy", "method": "Plane-wave PAW DFT in VASP 6.6.1, with the potentials In_d, Ga_d_GW, Zn, O and H, at 450 eV, in a periodic amorphous cell of about 72 metal atoms, made self-consistent at the one k-point (¼, ¼, ¼). Each run begins with a rough one in PBEsol, which in a charged cell gives a BRMIX warning, as it starts from neutral atoms. Every run is a single point at a structure that r²SCAN relaxed in our DFT code, in a cell that a learned potential had quenched. A defect's structure is a minimum from a search about one site. It needn't be the lowest there, nor its charge the stable one. The cell has one defect for about 100 O, and a uniform background cancels any charge. Its O are matched to the perfect film's by the least movement, which also names any vacant site, and a distance from the defect is from the nearest of that site and its H. r²SCAN and LAK are meta-GGAs, and HSE06 is a screened hybrid. A shift is a core electron's binding energy, as XPS sees it, less its element's mean in the perfect cell. An initial-state shift has no hole, and is that of the depth of r²SCAN's 1s level, for the metals too. A shift with the hole comes from the cost in total energy of taking an electron from one atom's O 1s, In 3d, Ga 2p or Zn 2p shell and out of the cell, while the valence electrons relax, without spin, and the atoms and the other core electrons are held. That cost less the 1s level's depth is set against its mean over eight O, or two atoms of that metal, drawn at random from the perfect cell, and the difference is added to the initial-state shift. A defect's cell is aligned with the perfect one on the levels of the half of the atoms that lie furthest from the defect. The atoms described are any hydroxyl's O, the nearest metal to any H on metal and, where electrons are trapped, the nearby metal or pair of metals whose spheres gain most s electrons in r²SCAN. Beside an H, those must also match the metals that hold the electrons in our DFT code. If that leaves no O or no metal, the most changed one is added, which is that within 4 Å whose 1s level the defect moves most, up or down. In, Ga and Zn count as bonded to O within 2.65, 2.35 and 2.5 Å, and to H within 2.45, 2.2 and 2.25, and H to O within 1.3.", "film's_making": "The film is modelled by 8 cubic, periodic and stoichiometric cells of 168 atoms, with no surface and no hydrogen of their own. A learned potential cooled each from a melt, at 10 K/ps from 1,900 to 700 K, at no pressure. r²SCAN relaxed the cells to zero pressure, though a cube keeps a shear stress of about 1 GPa, and aged them: it put a vacancy (neutral, and +2) or a proton at each O, or a hydride beside each metal atom, relaxed, undid that and relaxed again, and kept any form that was over 0.04 eV lower with no O–O or metal–metal bond. A wider search can still find lower ones. A sputtered or ALD film isn't made so, and its structure may differ.", "known_errors": "An initial-state shift can have the wrong sign beside a defect: in our first 450 or so defects, r²SCAN's hole added 0.4 to 1.0 eV at a hydroxyl, and took 0.3 to 1.0 eV from a metal with trapped electrons, 0.2 ± 0.1 from a hydride's metal and 0.1 ± 0.2 from an O beside a vacancy. Beside a charged defect that was alone, with no free carriers, the shifts would be roughly 0.2 eV higher for each positive charge and lower for each negative one, which can be 100% of them, and that isn't added. The few drawn atoms leave the zero of the shifts with a hole unsure by about 0.04 eV, or 8% of a shift of 0.5 eV. In five defects' cells, a cutoff of 600 eV or four k-points moved r²SCAN's shifts by at most 0.01 eV, or 2% of their mean size. Between gases, such shifts were within about 5% of those of PySCF with all electrons, though each metal had only two or three gases. No larger cell was tried, and no second code has repeated a film.", "lab_check": "Against hydroxyls' measured O 1s shifts in eight crystalline hydroxides and oxyhydroxides, r²SCAN's were 14% (0.16 eV) off on average, mostly too small, which passes our bar of 25%. LAK's and HSE06's were 12% off. In amorphous InGaZnO₄, ZnGa₂O₄ and ZnAl₂O₄, seven separations of O 1s from a metal's line, less the same in that metal's own oxide, were 92% (0.23 eV) off in r²SCAN, which misses that bar, though the sources themselves scatter by 0.1 to 0.3 eV. The shifts of metal–metal bonds in GaSe and InSe had the right sign and were 33% too small, but are too few for a test. No shift at a vacancy or a hydride was checked.", "series": "XPS shifts: oxygen vacancies in amorphous Ga–Zn oxide (Ga:Zn = 2:1)", "cell": {"name": "cell 3, site 101", "atoms_with_no_defect": "Ga48 Zn24 O96", "side_Å": 12.69, "film's_density_g/cm³": 5.08}, "charge": "+2", "metals_about_the_vacant_site_in_the_perfect_film": "Ga3Zn", "atoms_within_4_Å_of_the_defect_or_described_below,_by_their_numbers_in_this_cell,_xyz_in_Å": "the vacant site: 0.00 0.00 0.00; Ga 31: 0.99 -0.46 -2.09; Ga 3: -0.97 1.90 -1.20; O 118: 2.12 1.34 0.48; Ga 2: 1.69 0.33 1.88; O 130: 0.37 1.26 -2.27; O 76: -2.24 0.54 -1.29; Zn 55: -0.53 -1.66 2.09; O 100: -0.44 -1.71 -2.12; O 111: -0.48 2.69 0.43; O 72: 1.36 -1.43 1.99; O 79: 2.43 -0.89 -1.08; O 123: -1.78 -2.31 0.82; Zn 52: -2.87 -0.97 -0.09; O 144: 0.57 0.93 3.15; Ga 35: 1.53 3.14 0.35; O 95: 0.95 -3.45 0.03; Ga 7: 0.34 -3.34 -1.62; O 138: -3.45 0.20 1.41; Zn 48: 3.60 0.74 -0.74; Zn 57: -0.28 2.68 2.75", "about_this_form": ["The film doesn't go back once this defect is undone, so its changes include a lasting rearrangement."], "atoms": [{"line": "O 1s of atom 95", "is": "the most changed O within 4 Å", "neighbours_(and_how_many_O_each_metal_has)": "Ga at 1.76 Å (4 O), Ga at 1.77 Å (4 O)", "from_the_defect_Å": 3.58, "in_the_perfect_film": "Ga at 1.80 Å (4 O), Ga at 1.81 Å (4 O), Zn at 2.01 Å (4 O)", "moved_from_there_Å": 0.27, "initial-state_shift_in_r²SCAN_eV": -0.71, "of_which_the_change_from_the_perfect_film_eV": -0.92, "shift_with_the_hole_eV": {"r²SCAN": -0.62, "LAK": -0.62, "HSE06": -0.64}}, {"line": "Ga 2p of atom 2", "is": "the most changed metal within 4 Å", "neighbours": "O at 1.78, 1.80 and 1.80 Å; nearest metal Zn at 2.99 Å", "from_the_defect_Å": 2.55, "in_the_perfect_film": "O at 1.82, 1.84, 1.86 and 1.91 Å; nearest metal Zn at 2.67 Å", "moved_from_there_Å": 0.64, "initial-state_shift_in_r²SCAN_eV": 1.21, "of_which_the_change_from_the_perfect_film_eV": 1.16, "shift_with_the_hole_eV": {"r²SCAN": 1.08, "LAK": 1.07, "HSE06": 1.23}}], "other_atoms_within_4_Å": {"columns": "the atom (and its neighbours), its distance from the defect in Å, its initial-state shift in r²SCAN, and the change in that from the perfect film, in eV", "rows": ["Ga 31 (4 O, was 5 O) 2.36 0.39 0.22", "Ga 3 (4 O, was 5 O) 2.45 0.40 0.21", "O 118 (Ga2Zn) 2.55 0.65 0.74", "O 130 (Ga2Zn2) 2.62 0.39 0.47", "O 76 (Ga2Zn) 2.64 0.24 0.19", "Zn 55 (3 O, was 4 O) 2.72 0.70 0.65", "O 100 (Ga3) 2.76 0.78 0.12", "O 111 (Ga3Zn) 2.77 0.65 0.12", "O 72 (Ga2Zn) 2.80 0.68 0.72", "O 79 (Ga2Zn) 2.81 -0.03 0.22", "O 123 (GaZn2) 3.02 -0.28 0.11", "Zn 52 (4 O) 3.03 0.00 0.11", "O 144 (Ga2Zn) 3.34 0.41 0.38", "Ga 35 (5 O) 3.51 0.20 0.18", "Ga 7 (4 O) 3.72 -0.20 -0.36", "O 138 (Ga2Zn) 3.73 -0.12 -0.06", "Zn 48 (5 O) 3.75 0.05 0.17", "Zn 57 (6 O) 3.85 -0.21 0.14"]}, "initial-state_shifts_in_r²SCAN_of_the_cell's_95_O": {"mean_change_from_the_perfect_film_of_the_11_within_4_Å_eV": 0.19, "greatest_eV": {"here": 1.02, "at_the_same_sites_in_the_perfect_film": 1.07}, "number_over_+0.8_eV": {"here": 2, "at_the_same_sites_in_the_perfect_film": 4}}, "rough_addition_to_the_shifts_beside_the_defect_if_it_were_alone,_with_no_background_or_free_carriers,_as_a_point_charge_in_the_film's_calculated_static_permittivity_eV": 0.51, "mean_seconds_for_one_hole_on_16_vCPUs,_with_the_last_two_starting_from_r²SCAN's_orbitals": {"the start in PBEsol": 262, "r²SCAN": 310, "LAK": 318, "HSE06": 2643}, "run_times": ["r²SCAN ground state, with core levels and field gradients, in VASP, 2 runs (167 to 168 atoms): 590 to 660 s each on 16 vCPUs (AMD EPYC, Intel Xeon).", "single points with a core hole in r²SCAN, then LAK, then HSE06, in VASP, 2 runs (167 atoms): 2,994 to 4,076 s each on 16 vCPUs (Intel Xeon).", "LAK ground state, with core levels and field gradients, in VASP (167 atoms): 630 s on 16 vCPUs (AMD EPYC).", "HSE06 ground state, with core levels and field gradients, in VASP (167 atoms): 3,378 s on 16 vCPUs (AMD EPYC)."]}